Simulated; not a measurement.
{"formula": "Ca2CuZn2P3", "space_group": "P6_3/mmc", "property": "point defect", "of": {"defect": "Zn on Cu's site"}, "method": {"name": "r²SCAN supercell at one k-point, searched from several starting structures in PBEsol, corrected for its size, and set against HSE06's band edges", "program": "VASP 6.6.1, with our DFT code for the band edges and the permittivity, and pydefect 0.10.1 for the correction", "known_error": "This sort of defect wasn't checked systematically, but donors' levels deeper than 0.1 eV were 0.4 eV from measured ones on average, and anion vacancies' 0.6 eV; formation energies were 0.5 eV off for Schottky and Frenkel pairs, nearly all in halides, and a like calculation of neutral oxygen vacancies was 0.8 eV off."}, "notes": ["Charges from +1 to −1 were calculated, in a supercell of 112 atoms whose images lie 10.6 Å apart. There, at one mean-value k-point, away from Γ, VASP relaxed ten defect structures with PBEsol, and then, with r²SCAN, the best at each charge that the defect held. A relaxation stops, often at its first step in the second functional, once it is predicted to gain under 4 meV more in the first or 8 meV in the second, and that gain is counted. One that runs out of steps may have up to 50 meV left. The size correction (after Kumagai and Oba) uses a static permittivity of 16 to 20 by axis.", "Only the nearest neighbours are listed, so longer bonds may be left out."], "caution": "Some of these results are doubtful; see the notes after them.", "values": {"host_band_gap_eV": 0.88, "stable_charges": [1, 0], "transition_levels": [{"charges": "+1/0", "above_valence_band_eV": 0.76, "below_conduction_band_eV": 0.12}], "formation_energy_with_fermi_level_at_valence_band_top_eV": {"+1": 0.14, "0": 0.9}, "formation_energy_with_fermi_level_in_mid_gap_eV": 0.58, "growth_for_these_energies": {"favours_the_defect": "most", "chemical_potentials_from_elements_at_0_K_eV": {"Zn": -0.1, "Cu": -0.17}, "in_equilibrium_with": ["solid CaZn₂P₂ from the Materials Project", "solid Cu₅Zn₈ from the Materials Project", "solid Ca₂ZnP₂ (structure by analogy)"]}, "opposite_growth": {"chemical_potentials_from_elements_at_0_K_eV": {"Zn": -0.57, "Cu": -0.12}, "in_equilibrium_with": ["solid Ca₃Cu₂Zn₂P₄ from the Materials Project", "solid CaCu₄P₂ from the Materials Project", "solid Ca₂Cu₃P₄ from OQMD"], "adds_to_formation_energy_eV": 0.51}, "unpaired_electrons": {"+1": 0, "0": 1}}, "structure": {"cell": {"a": 4.015, "c": 21.465}, "sites": [["Ca", "4e", 0, 0, 0.1586], ["Cu", "2c", "1/3", "2/3", 0.25], ["Zn", "4f", "1/3", "2/3", 0.5424], ["P", "2d", "1/3", "2/3", 0.75], ["P", "4f", "1/3", "2/3", 0.0749]], "relaxed_in": "r²SCAN", "starting_structure": "a measured one from the Crystallography Open Database"}, "ground_state": {"method": "r²SCAN", "program": "our DFT code", "energy_above_hull_meV_per_atom": 0, "magnetic_order": "none"}, "notes_on_the_results": {"notes": ["Aligned by the mean electrostatic potential, HSE06's valence-band top lies 0.30 eV below r²SCAN's, and its conduction-band bottom 0.14 eV above r²SCAN's, whose gap is 0.44 eV with the supercell's settings. Unless it is said below, a deep level stays put while those edges move, so its depth changes by that edge's shift.", "At a charge of 0 the electron has a wide orbital made of the band's own states, so that electron's energy is counted from the conduction-band bottom, and moves with it from r²SCAN to HSE06.", "At a charge of +1, it has 3 P at 2.33 to 2.36 Å, where Cu had 3 P at 2.32 Å. At a charge of 0, with one unpaired electron, it has 3 P at 2.34 Å, where Cu had 3 P at 2.32 Å.", "At a charge of −1 the extra electrons spread widely from each of the search's usual starting structures that settled in PBEsol, whose conduction band lies too low. So four distorted starting structures were relaxed again at a k-point where that band lies 0.15 eV higher. None gave a settled structure with those electrons localised in the gap. A DX centre isn't ruled out.", "The remaining notes are on the crystal's structure and ground state.", "In r²SCAN, a gap as narrow as this crystal's is often half the real one, or less."]}, "run_times": {"this_property": ["Our DFT code, r²SCAN single point (16 atoms, 72 k-points): 12 s on 4 vCPUs (AMD EPYC).", "Our DFT code, HSE06 single point with band energies (16 atoms, 98 k-points, bands at 1 k-point): 2.2 min on 16 vCPUs (AMD EPYC).", "Our DFT code, r²SCAN single point with band energies (16 atoms, 98 k-points, bands at 4 k-points): 12 s on 4 vCPUs (AMD EPYC).", "Our DFT code, r²SCAN DFPT Γ-point phonons, permittivity and Born charges with their ground state (16 atoms, 162 k-points, further k-points of its own for the field's response): 1.8 min on 16 vCPUs (AMD EPYC).", "pydefect, finite-size charge corrections, 9 runs: 2 to 4 s each on 4 vCPUs, summing to 24 s.", "Its runs, timed or not, include those on the perfect crystal, and any on an element, but not those behind its hull of competing phases."]}}